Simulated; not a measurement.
{"formula": "MgCu4Sn", "space_group": "F-43m", "property": "shifts of the vibrations at Γ with pressure", "method": {"name": "harmonic modes at Γ, from force constants by perturbation theory in r²SCAN, in cells with 2% less and more volume, with the shape and atoms relaxed", "program": "The DFT code, with our own scripts for the modes and their slopes", "known_error": "In our only test on a metal, Sb, the slope was nearly twice the measured one, while in 14 insulators without moments, half of 62 measured slopes, all under 10 cm⁻¹ per GPa, were met within 0.4."}, "notes": ["A Grüneisen parameter is −d ln ν/d ln V, and a slope is that times the frequency over the bulk modulus, both at zero pressure and 0 K.", "In our tests, two codes' Grüneisen parameters differed by up to 0.15 for lines above 170 cm⁻¹, and mostly by up to 0.4 for those from 90 to 150, and none under 90 was compared. For a line near 90 cm⁻¹ that pressure softens fast, they were −5.9 and −4.4.", "In our tests on 20 non-magnetic metals in r²SCAN, 1.5 times the k-points along each axis changed the highest line's Grüneisen parameter by 3% or less in 18, and by 10 and 14% in the other two.", "The k-points can move a metal's low modes far: in our tests a denser mesh raised one by half in one metal, and made a large imaginary one real in another.", "The values leave out spin–orbit coupling."], "caution": "Some of these results are doubtful; see the notes after them.", "structure": {"cell": {"a": 6.989}, "sites": [["Mg", "4a", 0, 0, 0], ["Cu", "16e", 0.6255, 0.6255, 0.6255], ["Sn", "4c", 0.25, 0.25, 0.25]], "relaxed_in": "r²SCAN", "starting_structure": "a calculated one from the Materials Project"}, "values": {"highest_mode_slope_cm-1_per_GPa": 5.8, "highest_mode_gruneisen_parameter": 2.18, "least_gruneisen_parameter_of_modes_from_50_cm-1": 0.9, "modes": [{"frequency_cm-1": 78, "symmetry": "T1", "allowed_in": "neither Raman nor infrared", "gruneisen_parameter": 0.9, "slope_cm-1_per_GPa": 0.6, "kinetic_energy_and_motion": "Cu 100%"}, {"frequency_cm-1": 123, "symmetry": "T2", "allowed_in": "Raman and infrared", "gruneisen_parameter": 2.3, "slope_cm-1_per_GPa": 2.4, "kinetic_energy_and_motion": "Sn 65%, Cu 35%"}, {"frequency_cm-1": 167, "symmetry": "E", "allowed_in": "Raman", "gruneisen_parameter": 2.2, "slope_cm-1_per_GPa": 3.1, "kinetic_energy_and_motion": "Cu 100%"}, {"frequency_cm-1": 212, "symmetry": "T2", "allowed_in": "Raman and infrared", "gruneisen_parameter": 1.98, "slope_cm-1_per_GPa": 3.6, "kinetic_energy_and_motion": "Mg 67%, Cu 27%"}, {"frequency_cm-1": 230, "symmetry": "T2", "allowed_in": "Raman and infrared", "gruneisen_parameter": 2.2, "slope_cm-1_per_GPa": 4.4, "kinetic_energy_and_motion": "Cu 74%, Mg 26%"}, {"frequency_cm-1": 311, "symmetry": "A1", "allowed_in": "Raman", "gruneisen_parameter": 2.18, "slope_cm-1_per_GPa": 5.8, "kinetic_energy_and_motion": "Cu 100%"}], "bulk_modulus_GPa": 116}, "ground_state": {"method": "r²SCAN", "program": "dft", "energy_above_hull_meV_per_atom": 0, "magnetic_order": "none"}, "notes_on_the_results": {"notes": ["If it's really a metal, free electrons largely hide the infrared lines.", "A separate calculation of its harmonic spectrum, by frozen waves, found no imaginary mode at its own wavevectors."]}, "run_times": {"this_property": ["r²SCAN relaxation in a fixed cell, 3 runs (6 atoms, 1,024 k-points): from 7 s (1 step) to 13 s (3 steps) on 4 vCPUs (AMD EPYC), summing to 32 s.", "r²SCAN DFPT Γ-point phonons with their ground state, 3 runs (6 atoms, 1,024 k-points): 2.7 to 4.2 min each on 16 vCPUs (AMD EPYC), summing to 11 min.", "Together these used 2.9 vCPU-hours."]}}